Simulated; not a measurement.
{"formula": "Rb3KW2S8", "space_group": "P-3m1", "property": "relaxed structure and formation energy", "method": {"name": "r²SCAN+rVV10", "program": "dft"}, "notes": ["The values with spin–orbit coupling rest on a further run, with no atom moved. All the others leave it out.", "The hull is built from a list of measured and predicted phases of these elements, in the same method. Most of those were relaxed by a learned potential and then loosely by DFT, which in a few left the potential's cell as it was.", "In our tests the cohesive energies of 22 transition metals missed by 0.4 eV per atom on average, and a compound carries its elements' errors in proportion.", "A label such as Rb1 counts that element's sites, in the structure's order.", "The formation energy is relative to bcc Rb, bcc K, bcc W and orthorhombic S₈.", "Our list of phases has no other structure of this formula, so none was compared.", "The gap in r²SCAN+rVV10 is typically 20 to 30% too narrow, by our tests."], "values": {"formation_energy_eV_per_atom": -1.092, "energy_above_hull_meV_per_atom": 66, "cohesive_energy_eV_per_atom": 4.29, "band_gap_eV": 2.34, "gap_is_direct": false, "least_direct_gap_eV": 2.4, "density_g_per_cm3": 3.44, "volume_Å3_per_atom": 31.67, "magnetic_order": "none", "formation_energy_with_spin_orbit_eV_per_atom": -1.085, "band_gap_with_spin_orbit_eV": 2.33, "least_direct_gap_with_spin_orbit_eV": 2.38, "dimensions_of_bonding": 3, "is_polar": false, "nearest_neighbours_Å": {"W–S": 2.16, "K–S": 2.98, "Rb–S": 3.26}, "neighbours": {"Rb1": "6 S at 3.49 Å", "Rb2": "10 S (1 at 3.26, 6 at 3.73 and 3 at 3.95 Å)", "K": "6 S at 2.98 Å [KS₆ octahedron, angles 78 to 102°]", "W": "4 S (1 at 2.16 and 3 at 2.20 Å) [WS₄ tetrahedron]", "S1": "1 W at 2.16 Å and 1 Rb at 3.26 Å", "S2": "1 W at 2.20 Å, 1 K at 2.98 Å and 4 Rb (1 at 3.49, 2 at 3.73 and 1 at 3.95 Å)"}, "lowest_mixture_of_other_formulas": [{"formula": "Rb2WS4", "space_group": "Pnma", "share_of_atoms": 0.5, "formation_energy_eV_per_atom": -1.167, "structure_is_from": "the Materials Project"}, {"formula": "RbKWS4", "space_group": "P2_1/m", "share_of_atoms": 0.5, "formation_energy_eV_per_atom": -1.15, "structure_is_from": "Alexandria"}], "energy_above_that_mixture_meV_per_atom": 66}, "structure": {"cell": {"a": 7.316, "c": 9.564}, "sites": [["Rb", "1a", 0, 0, 0], ["Rb", "2d", "1/3", "2/3", 0.3614], ["K", "1b", 0, 0, 0.5], ["W", "2d", "1/3", "2/3", 0.7944], ["S", "2d", "1/3", "2/3", 0.0204], ["S", "6i", 0.171, 0.829, 0.7139]], "relaxed_in": "r²SCAN+rVV10", "before_relaxation": {"source": "a calculated one from the Alexandria database", "space_group": "P-3m1", "cell": {"a": 7.516, "c": 9.919}, "sites": [["Rb", "1a", 0, 0, 0], ["Rb", "2d", "1/3", "2/3", 0.3406], ["K", "1b", 0, 0, 0.5], ["W", "2d", "1/3", "2/3", 0.7856], ["S", "2d", "1/3", "2/3", 0.0051], ["S", "6i", 0.1733, 0.8267, 0.7099]]}}, "notes_on_the_results": {"notes": ["DFT reaches this structure both by itself and after a learned potential has taken the relaxation's first steps. No distortion of lower symmetry was looked for, except any that an order of spins or orbitals brings, so the crystal may be unstable against one.", "No moments survive from a start with parallel spins.", "The band gap is indirect, from Γ to M. The least direct gap lies at M."], "on_the_method": {"known_error": "On compounds with a large volume per atom in our tests, it missed measured formation enthalpies by 0.06 eV per atom and volumes by 1.7% on average. Its competing phases and elements may have used any of our builds. Put on one zero, their energies agreed within 0.13 meV per atom in nine of ten, but about one magnetic run in fifty ended in another state."}}, "run_times": {"relaxation_and_ground_state": ["The learned potential PET-MAD, first guess at the structure, which DFT may not use (14 atoms): 12 s on 4 vCPUs (Intel Xeon).", "r²SCAN+rVV10 single point, 4 runs (14 atoms): from 8 s (18 k-points, spin-polarised) to 16 s (18 k-points) on 4 vCPUs, summing to 41 s.", "r²SCAN+rVV10 relaxation, 2 runs (14 atoms, 18 k-points): 8 s (6 steps) and 12 s (7 steps) on 4 vCPUs (AMD EPYC).", "r²SCAN+rVV10 single point with band energies (14 atoms, 36 k-points, bands at 25 k-points): 14 s on 16 vCPUs (Intel Xeon).", "r²SCAN+rVV10 single point with band energies (14 atoms, 36 k-points, bands at 12 k-points): 8 s on 4 vCPUs (AMD EPYC).", "r²SCAN+rVV10+SOC single point with band energies (14 atoms, 18 k-points, bands at 10 k-points): 10 s on 16 vCPUs (Intel Xeon).", "Together these used 12 vCPU-minutes."]}}